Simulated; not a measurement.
{"formula": "CsBr2F7", "space_group": "P2_1/c", "property": "effective masses", "method": {"name": "r²SCAN without spin–orbit coupling or phonons, as the bare bands' conductivity masses, averaged over each edge's carriers at 300 K", "program": "The DFT code and BoltzTraP2 26.3.1"}, "notes": ["A carrier's mass is the harmonic mean over directions.", "The distance to the next band is the least at one k-point, among the states within 0.1 eV of the edge.", "A density-of-states mass gives the effective density of states at 300 K, and can lie under the conductivity mass where a band isn't parabolic.", "Values are capped at 50 mₑ. A heavier mass is only rough, and the interpolation's noise can make it far too light.", "The remaining notes are on the crystal's structure and ground state.", "The gap of a halide in r²SCAN is typically 25 to 35% too narrow, by our tests."], "caution": "Some of these results are doubtful; see the notes after them.", "structure": {"cell": {"a": 7.693, "b": 8.097, "c": 14.321, "beta": 122.62}, "sites": [["Cs", "4e", 0.1231, 0.084, 0.1911], ["Br", "4e", 0.2392, 0.5765, 0.1207], ["Br", "4e", 0.4819, 0.2211, 0.0192], ["F", "4e", 0.0506, 0.5266, 0.1546], ["F", "4e", 0.083, 0.7329, 0.5431], ["F", "4e", 0.2363, 0.1547, 0.8889], ["F", "4e", 0.2703, 0.7219, 0.8471], ["F", "4e", 0.3881, 0.1118, 0.6987], ["F", "4e", 0.4187, 0.0848, 0.0958], ["F", "4e", 0.4648, 0.6167, 0.0807]], "relaxed_in": "r²SCAN", "starting_structure": "a calculated one from the Materials Project"}, "values": {"electron_mass_mₑ": 21, "electron_masses_by_direction_mₑ": {"at 15° from [10−1]": 9.3, "along b": 35, "at 23° from the normal to the ab plane": "over 50"}, "electron_density_of_states_mass_mₑ": 13, "effective_density_of_conduction_states_at_300_K_per_cm3": 1.2e+21, "conduction_bottom_at": "Γ", "distance_to_the_next_conduction_band_eV": 0.0, "hole_mass_mₑ": 19, "hole_masses_by_direction_mₑ": {"along b": 15, "at 7° from c": 15, "at 7° from the normal to the bc plane": 42}, "hole_density_of_states_mass_mₑ": 11, "effective_density_of_valence_states_at_300_K_per_cm3": 9.3e+20, "valence_top_at": "Γ", "distance_to_the_next_valence_band_eV": 0.0}, "ground_state": {"method": "r²SCAN", "program": "dft", "energy_above_hull_meV_per_atom": 0, "magnetic_order": "none"}, "notes_on_the_results": {"notes": ["Electrons, whose edge lies at Γ: 9.28 mₑ at 15° from [10−1], 35.4 along b and 110 at 23° from the normal to the ab plane, with a harmonic mean of 20.6. Their density-of-states mass, with all bands and valleys, is 13.2 mₑ. At the edge's own wavevector, the next band lies 0.07 eV higher. Among the states within 0.1 eV of the edge, that vertical distance falls to zero.", "A check of the slopes at some points suggests that the interpolation makes the electrons about 8% too heavy."], "on_the_method": {"known_error": "We have no test on bands as narrow as its electrons' and holes', whose masses depend strongly on the functional, and whose real carriers often hop as small polarons."}}, "run_times": {"this_property": ["r²SCAN single point with band energies, 6 runs (40 atoms, 18 k-points): from 10 s (bands at 1 k-point) to 1.7 min (bands at 320 k-points) on 16 vCPUs (AMD EPYC), summing to 5.2 min.", "BoltzTraP2, band interpolation and Boltzmann transport (40 atoms, 12 bands, 187 irreducible k-points): 3 s on 4 vCPUs (AMD EPYC).", "Together these used 84 vCPU-minutes."]}}